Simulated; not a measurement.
{"formula": "AgMg2InS4", "space_group": "I-42m", "property": "point defect", "of": {"defect": "Ce on Ag's site"}, "method": {"name": "HSE06 supercell at one k-point, with the atoms held where r²SCAN left them after a search in PBEsol, and corrected for its size", "program": "VASP 6.6.1, with our DFT code for the band gap and the permittivities, and pydefect 0.10.1 for the correction", "known_error": "Levels of a 4f shell weren't checked against measurement, but in r²SCAN Eu's lay 1.1 and 2.9 eV nearer the valence band, in two crystals, than an empirical model of spectra puts them."}, "notes": ["Charges from +3 to +1 were calculated, in a supercell of 48 atoms whose images lie 10.8 Å apart. There, at one mean-value k-point, away from Γ, VASP relaxed twelve defect structures with PBEsol, and then, with r²SCAN, the best at each charge that the defect held. A relaxation stops, often at its first step in the second functional, once it is predicted to gain under 4 meV more in the first or 8 meV in the second, and that gain is counted. One that runs out of steps may have up to 50 meV left. The size correction (after Kumagai and Oba) uses a static permittivity of 7.4 to 7.6 by axis.", "Where Ce has a partly filled d or f shell, its levels are less sure, since its structures and spins come from semilocal functionals, and a hybrid too can misplace such a shell. Spin–orbit coupling is left out, though it is strong in the f shell of Ce.", "Each charge's spin was chosen at a k-point that splits degenerate levels, and in PBEsol unless another came close there, so a higher one may be the true one. Only the nearest neighbours are listed, so longer bonds may be left out.", "The remaining notes are on the crystal's structure and ground state.", "r²SCAN puts Cu's and Ag's filled d levels too high, so such a compound's gap is typically 0.6 to 1.1 eV too narrow, and can close."], "caution": "Some of these results are doubtful; see the notes after them.", "structure": {"cell": {"a": 5.797, "c": 11.238}, "sites": [["Ag", "2a", 0, 0, 0], ["Mg", "4d", 0, 0.5, 0.25], ["In", "2b", 0, 0, 0.5], ["S", "8i", 0.2429, 0.2429, 0.3698]], "relaxed_in": "r²SCAN", "starting_structure": "a calculated one from the Alexandria database"}, "values": {"host_band_gap_eV": 2.82, "stable_charges": [2, 1, 0], "further_charges_may_be_stable": true, "transition_levels": [{"charges": "+2/+1", "above_valence_band_eV": 2.53, "below_conduction_band_eV": 0.29}, {"charges": "+1/0", "above_valence_band_eV": null, "below_conduction_band_eV": null}]}, "ground_state": {"method": "r²SCAN", "program": "our DFT code", "energy_above_hull_meV_per_atom": 15, "magnetic_order": "none"}, "notes_on_the_results": {"notes": ["VASP then ran HSE06 on two of the defect's structures and on the perfect cell, with the atoms held. Those are the states that were stable in r²SCAN or might become so, with any other spin that lay lowest in PBEsol but that neither of the two could hold, and the hybrid hasn't tested any other charge. The valence-band top is the perfect cell's highest level, moved by r²SCAN's step from its k-point to the true top, and the gap of 2.8 eV is HSE06's by our DFT code.", "As the Fermi level rises through the gap, the defect's charge goes from +2 to +1, then 0. (+2/+1) lies 2.53 eV above the valence-band top and 0.29 eV below the conduction-band bottom. (+1/0) isn't settled: at a charge of 0, a further electron may well be held like the one before it, but this method can't show by how much. It isn't known whether the defect can turn negative.", "Counting from the valence-band top, the study from r²SCAN's energies, in the same gap, has (+2/+1) at 2.18 eV; (+1/0) not settled.", "At a charge of +2, with one unpaired electron and 97% of the atoms' spin on one Ce, it has 4 S at 2.73 Å, where Ag had 4 S at 2.57 Å. At a charge of +1, with two unpaired electrons and 80% of the atoms' spin on one Ce, it has 4 S at 2.75 to 2.78 Å, where Ag had 4 S at 2.57 Å.", "HSE06 often makes so wide a gap too narrow, by a few tenths of an eV or, in the widest, by over 2 eV, so levels may lie further from one edge or both than is given, and one just inside the true gap may be missed."]}, "run_times": {"this_property": ["Our DFT code, r²SCAN single point (8 atoms, 75 k-points): 7 s on 4 vCPUs (AMD EPYC).", "Our DFT code, HSE06 single point (8 atoms, 75 k-points): 27 s on 16 vCPUs (AMD EPYC).", "Our DFT code, r²SCAN single point with band energies (8 atoms, 5×5×5 k-mesh, bands at 4 k-points): 8 s on 4 vCPUs (AMD EPYC).", "Our DFT code, r²SCAN DFPT Γ-point phonons, permittivity and Born charges with their ground state (8 atoms, 75 k-points, further k-points of its own for the field's response): 19 s on 16 vCPUs (AMD EPYC).", "pydefect, finite-size charge corrections, 17 runs: 2 to 4 s each on 4 vCPUs (AMD EPYC), summing to 47 s.", "Its runs, timed or not, include those on the perfect crystal, and the semilocal search for the defect's structures."]}}